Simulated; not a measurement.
{"material": "amorphous SiO₂/largely crystalline HfO₂ with an oxide layer of 50% Dy and 50% Li", "family": "dipole layers between amorphous silica and largely crystalline hafnia", "design": {"dopant": "Li", "codopant": "Dy", "share": 50}, "added_cations_1e14_per_cm2": {"Dy": 3.63, "Li": 3.63}, "method": "Learned potentials made this structure. NEP89 quenched the two films, and PET-MAD relaxed them, and then, with every mass set to 25 u, melted the middle of the stack at 5000 K, held it at 3200 K for 4.5 ps, cooled it to 1400 K in 9 ps and then to 100 K, and relaxed it. r²SCAN in our DFT code at 500 eV (PAW, Γ point, dipole correction) then relaxed it for up to 12 steps, towards 0.12 eV/Å. Atoms tagged 0 stayed where the potentials put them, and those tagged 2 moved as one body. The undoped stacks' and crystalline oxides' values were calculated beforehand in our DFT code, with the same PAW files. A threshold shift is the vacuum step of a blank, which is the same stack with a layer of HfO₂, less this stack's. The learned potential is poor for open 4f shells, so it melted Y in place of Dy, and only the DFT relaxation tells the two apart. There Dy is trivalent, with its 4f electrons held in the core, so their levels are left out of the gap.", "check_against_measurements": "This method missed its check: for six elements, differences between mean shifts were 0.32 V off, where 0.25 was allowed and predicting no change gives 0.44. That supports a large change's direction, and not its size. The other quantities are unchecked. Measured with Dy alone, in other stacks: about −0.25 V from a 1 nm cap, of which an unknown share reached the interface (Van Elshocht et al., Journal of Vacuum Science and Technology B 27, 209, 2009). No measured shift was compared for Li.", "limits": "There is no silicon channel, gate metal or fixed charge, and the layer was put at the interface by hand. The potentials have no explicit long-range electrostatics. PET-MAD's energies favour large dipoles more than r²SCAN's do, so it probably exaggerates differences between layers. The slab's free faces can set its gap. The melt's height is fixed by an assumed volume for each oxide, which the added thickness mostly repeats.", "note": "This is one small glass. Its step scatters from glass to glass by 0.6 to 1.2 V, depending on the layer, so only the mean of many is a prediction. A state's shares are as our DFT code divides it among the atoms, and another division would give other shares.", "caution": "Some of these results are doubtful; see the notes after them.", "zero_of_the_shifts": "The blank only adds HfO₂ to HfO₂, which should shift nothing, yet its vacuum step lies 0.26 ± 0.05 V from that of the stack with no layer, for an unknown cause. So the zero of these shifts is unsure by about that much, and those from the blank were mostly more negative than the measured ones.", "threshold_shift_of_all_cells_V": {"mean": -0.614, "standard_error": 0.071, "cells": 128, "mean_from_the_stack_with_no_layer": -0.349}, "r2SCAN": {"vacuum_step_hafnia_less_silica_eV": -1.588, "slab_gap_eV": 4.141, "highest_filled_state_shares": {"O": 0.95, "Si": 0.0, "Hf": 0.04, "Li": 0.01, "Dy": 0.0}, "lowest_empty_state_shares": {"O": 0.39, "Si": 0.0, "Hf": 0.61, "Li": 0.0, "Dy": 0.0}, "threshold_shift_V": -0.115, "largest_force_left_eV_per_angstrom": 0.094, "dopants": {"Dy": {"effective_coordination_number": 5.24, "oxygen_bond_angstrom": 2.251, "share_of_its_oxygens_on_Si": 0.55, "share_of_its_oxygens_on_Hf": 0.59}, "Li": {"effective_coordination_number": 3.36, "oxygen_bond_angstrom": 1.978, "share_of_its_oxygens_on_Si": 0.64, "share_of_its_oxygens_on_Hf": 0.5}}, "Si_O_Si_bridges": 43, "oxygens_on_one_Si": 11, "O_O_bonds": 0}, "structure_from_the_learned_potentials": {"cell_angstrom": [10.5, 10.5, 28.0], "elements": "O O O O O Si Si Si Si O Si Si O O O O O O O O Si Si O O Si Si O O O O Si O O Si Si O O Si O O Si Si Si Si O Si O O O O O O Si Si O O O Si O O O O O Si O O O O O Si O O Hf O Hf Hf Hf Hf O O O O O O O O O O O Hf O O O O O O O O O O O O O O Hf Hf Hf O O O O O Hf Hf Hf O O O O O Hf Hf Hf Hf Hf Hf O Hf O Hf Hf O O O O O Hf Hf O O Hf O O O O O O Li Li Li O Dy O Dy O Dy O Dy O Li", "tags": "0110100111100100111001010110001111000011111110111000011100000000001110012211112111212112212221211212122112122121212112121221222211221111212221121111111111111111", "positions_angstrom": [[1.5, 6.109, 8.543], [1.368, 5.414, 17.046], [7.647, 1.886, 12.32], [9.453, 1.032, 5.216], [10.186, 8.056, 11.981], [4.208, 8.184, 6.221], [9.647, 2.476, 6.011], [9.41, 6.687, 11.588], [0.983, 8.637, 11.199], [3.958, 9.31, 10.602], [7.352, 4.174, 9.541], [3.072, 6.487, 8.41], [7.533, 4.379, 7.912], [9.953, 5.6, 12.75], [8.498, 3.562, 5.598], [2.8, 2.696, 7.535], [1.956, 1.399, 9.675], [0.304, 2.198, 11.522], [5.105, 7.032, 11.864], [9.347, 2.106, 7.574], [7.524, 4.675, 6.326], [0.193, 5.718, 14.322], [7.769, 8.031, 7.655], [1.079, 10.229, 11.42], [6.704, 9.218, 7.685], [0.253, 7.053, 8.882], [7.814, 6.875, 11.732], [3.265, 4.152, 5.451], [8.193, 6.123, 5.942], [9.105, 8.671, 5.415], [0.582, 1.023, 10.494], [9.888, 6.754, 15.272], [9.686, 0.641, 9.647], [5.59, 3.713, 13.498], [9.963, 10.041, 5.728], [0.976, 9.902, 5.208], [5.645, 8.907, 6.5], [2.952, 1.328, 8.4], [5.81, 0.543, 10.968], [4.387, 4.392, 14.328], [6.416, 6.075, 11.542], [3.805, 7.771, 11.116], [6.37, 2.012, 11.322], [5.476, 8.92, 14.358], [9.807, 6.395, 10.031], [2.338, 2.895, 5.979], [6.474, 2.982, 14.639], [3.641, 6.731, 9.891], [6.358, 5.386, 10.09], [3.351, 7.867, 7.574], [0.69, 3.065, 5.846], [9.98, 10.101, 7.35], [4.397, 5.188, 6.089], [5.029, 10.237, 9.824], [5.972, 9.147, 9.114], [6.398, 5.018, 12.81], [5.934, 4.643, 5.886], [2.359, 10.478, 5.823], [3.961, 5.355, 7.658], [3.424, 9.337, 5.401], [2.252, 0.192, 7.455], [2.692, 1.472, 5.229], [4.458, 0.77, 8.664], [8.807, 7.499, 6.548], [10.143, 7.243, 7.411], [4.354, 6.725, 5.474], [0.833, 8.398, 9.597], [8.605, 4.142, 10.55], [5.215, 2.758, 12.233], [9.003, 0.622, 8.131], [7.481, 0.161, 7.702], [2.304, 7.865, 11.799], [3.857, 5.152, 22.363], [5.007, 3.401, 22.788], [8.046, 8.794, 18.597], [5.364, 7.064, 17.355], [10.465, 6.939, 17.386], [0.212, 10.076, 15.87], [10.257, 3.411, 22.792], [2.471, 3.169, 16.665], [1.197, 3.111, 18.993], [3.986, 3.782, 18.827], [2.565, 3.409, 22.739], [9.273, 2.527, 17.821], [5.328, 5.153, 20.974], [6.881, 3.474, 19.047], [6.614, 6.95, 19.105], [5.326, 8.654, 20.971], [10.254, 10.41, 22.787], [5.303, 10.369, 17.272], [7.812, 10.408, 22.737], [7.854, 8.658, 20.78], [5.328, 1.656, 20.969], [6.473, 10.41, 19.108], [2.562, 10.406, 22.734], [1.752, 6.13, 14.286], [1.347, 6.948, 19.108], [2.606, 1.661, 20.779], [1.459, 8.407, 16.952], [2.604, 8.66, 20.775], [9.401, 0.483, 14.803], [5.004, 10.405, 22.784], [5.002, 6.903, 22.787], [5.276, 7.457, 15.144], [2.673, 8.756, 18.615], [1.192, 10.411, 21.261], [0.065, 1.298, 18.786], [7.855, 5.157, 20.782], [10.253, 6.907, 22.788], [3.924, 5.685, 16.754], [7.81, 6.911, 22.737], [6.661, 8.675, 17.145], [6.446, 3.405, 21.262], [7.576, 1.638, 18.531], [1.196, 3.411, 21.264], [1.549, 9.59, 14.532], [9.081, 7.067, 18.84], [7.857, 1.66, 20.781], [4.117, 8.892, 13.458], [7.814, 3.408, 22.739], [2.821, 5.412, 18.537], [3.855, 8.654, 22.36], [9.105, 8.658, 22.365], [7.854, 5.293, 18.616], [6.442, 6.905, 21.263], [9.108, 5.157, 22.366], [2.561, 6.91, 22.73], [3.86, 1.654, 22.363], [1.234, 10.252, 19.207], [0.421, 3.613, 16.805], [6.443, 10.406, 21.262], [0.076, 8.66, 20.975], [5.271, 10.323, 15.226], [3.674, 0.081, 18.581], [7.018, 9.106, 13.918], [4.023, 8.69, 17.003], [9.109, 1.66, 22.366], [3.107, 2.106, 18.334], [0.078, 1.664, 20.976], [2.606, 5.155, 20.777], [1.191, 6.909, 21.259], [9.393, 8.78, 16.912], [3.93, 7.052, 18.897], [0.076, 5.159, 20.973], [6.614, 5.415, 17.025], [0.019, 4.128, 14.812], [8.993, 0.111, 18.928], [2.631, 10.054, 13.057], [8.278, 8.088, 15.159], [2.726, 4.767, 15.306], [7.139, 0.948, 16.764], [5.159, 3.826, 16.466], [6.58, 2.76, 9.886], [2.784, 7.935, 15.124], [0.869, 1.178, 16.951], [9.329, 3.319, 12.367], [9.496, 5.015, 17.488], [7.323, 0.799, 14.544], [4.79, 1.847, 17.231], [5.017, 6.167, 13.844]]}, "structure_after_r2SCAN": {"cell_angstrom": [10.5, 10.5, 28.0], "elements": "O O O O O Si Si Si Si O Si Si O O O O O O O O Si Si O O Si Si O O O O Si O O Si Si O O Si O O Si Si Si Si O Si O O O O O O Si Si O O O Si O O O O O Si O O O O O Si O O Hf O Hf Hf Hf Hf O O O O O O O O O O O Hf O O O O O O O O O O O O O O Hf Hf Hf O O O O O Hf Hf Hf O O O O O Hf Hf Hf Hf Hf Hf O Hf O Hf Hf O O O O O Hf Hf O O Hf O O O O O O Li Li Li O Dy O Dy O Dy O Dy O Li", "tags": "0110100111100100111001010110001111000011111110111000011100000000001110012211112111212112212221211212122112122121212112121221222211221111212221121111111111111111", "positions_angstrom": [[1.5, 6.109, 8.543], [0.833, 5.5, 16.658], [7.385, 2.0, 12.169], [9.453, 1.032, 5.216], [9.924, 8.111, 11.824], [4.208, 8.184, 6.221], [9.647, 2.476, 6.011], [9.179, 6.731, 11.372], [0.791, 8.662, 11.127], [3.73, 9.313, 10.342], [7.202, 4.154, 9.484], [3.072, 6.487, 8.41], [7.533, 4.379, 7.912], [9.672, 5.603, 12.47], [8.498, 3.562, 5.598], [2.8, 2.696, 7.535], [1.935, 1.415, 9.662], [0.258, 2.247, 11.474], [4.969, 7.036, 11.81], [9.347, 2.106, 7.574], [7.524, 4.675, 6.326], [-0.211, 5.776, 14.011], [7.769, 8.031, 7.655], [0.973, 10.248, 11.362], [6.704, 9.218, 7.685], [0.245, 7.039, 8.852], [7.593, 6.92, 11.517], [3.265, 4.152, 5.451], [8.193, 6.123, 5.942], [9.105, 8.671, 5.415], [0.539, 1.068, 10.453], [9.417, 6.838, 14.861], [9.641, 0.657, 9.646], [5.269, 3.749, 13.261], [9.963, 10.041, 5.728], [0.976, 9.902, 5.208], [5.645, 8.907, 6.5], [2.952, 1.328, 8.4], [5.647, 0.507, 10.97], [4.026, 4.467, 13.997], [6.219, 6.07, 11.401], [3.633, 7.904, 11.196], [6.132, 2.039, 11.148], [5.062, 8.989, 13.879], [9.688, 6.376, 9.884], [2.338, 2.895, 5.979], [6.013, 2.974, 14.466], [3.525, 6.809, 9.923], [6.156, 5.341, 9.972], [3.351, 7.867, 7.574], [0.69, 3.065, 5.846], [9.98, 10.101, 7.35], [4.397, 5.188, 6.089], [4.941, 10.18, 9.776], [5.977, 9.141, 9.12], [6.205, 5.001, 12.666], [5.934, 4.643, 5.886], [2.359, 10.478, 5.823], [3.961, 5.355, 7.658], [3.424, 9.337, 5.401], [2.252, 0.192, 7.455], [2.692, 1.472, 5.229], [4.458, 0.77, 8.664], [8.807, 7.499, 6.548], [10.143, 7.243, 7.411], [4.354, 6.725, 5.474], [0.713, 8.432, 9.53], [8.416, 4.132, 10.515], [4.931, 2.8, 11.98], [9.003, 0.622, 8.131], [7.481, 0.161, 7.702], [2.034, 7.815, 11.744], [3.224, 5.347, 21.861], [4.374, 3.596, 22.286], [7.467, 9.003, 18.085], [4.791, 7.216, 16.921], [9.915, 7.09, 16.939], [-0.23, 10.255, 15.384], [9.624, 3.606, 22.29], [2.068, 3.205, 16.297], [0.608, 3.25, 18.529], [3.445, 3.993, 18.46], [1.932, 3.604, 22.237], [8.6, 2.706, 17.406], [4.694, 5.347, 20.472], [6.263, 3.709, 18.533], [6.016, 7.108, 18.63], [4.693, 8.849, 20.47], [9.62, 10.605, 22.285], [4.748, 10.478, 16.744], [7.178, 10.603, 22.235], [7.22, 8.853, 20.278], [4.695, 1.85, 20.467], [5.841, 10.521, 18.626], [1.929, 10.6, 22.232], [1.335, 6.18, 14.014], [0.75, 7.148, 18.625], [1.973, 1.856, 20.278], [0.923, 8.503, 16.426], [1.971, 8.854, 20.273], [9.034, 0.654, 14.237], [4.371, 10.599, 22.282], [4.368, 7.097, 22.285], [4.679, 7.604, 14.701], [2.069, 8.926, 18.11], [0.559, 10.606, 20.76], [-0.61, 1.45, 18.307], [7.222, 5.352, 20.28], [9.62, 7.102, 22.286], [3.398, 5.797, 16.351], [7.177, 7.106, 22.236], [6.076, 8.809, 16.657], [5.812, 3.6, 20.76], [6.834, 1.811, 18.017], [0.562, 3.606, 20.762], [1.264, 9.851, 14.174], [8.48, 7.262, 18.334], [7.224, 1.855, 20.279], [3.845, 8.952, 12.771], [7.181, 3.603, 22.237], [2.276, 5.596, 18.106], [3.222, 8.848, 21.858], [8.472, 8.852, 21.863], [7.291, 5.477, 18.131], [5.808, 7.099, 20.761], [8.475, 5.352, 21.864], [1.928, 7.104, 22.228], [3.227, 1.849, 21.861], [0.609, 10.422, 18.682], [-0.121, 3.725, 16.464], [5.81, 10.601, 20.76], [-0.557, 8.854, 20.473], [4.697, 10.4, 14.681], [3.044, 0.245, 17.977], [6.63, 9.143, 13.598], [3.453, 8.816, 16.531], [8.476, 1.855, 21.864], [2.615, 2.281, 18.0], [-0.555, 1.858, 20.474], [1.973, 5.349, 20.276], [0.557, 7.103, 20.757], [8.877, 8.975, 16.42], [3.341, 7.254, 18.46], [-0.557, 5.353, 20.471], [6.101, 5.629, 16.513], [-0.428, 4.184, 14.473], [8.33, 0.302, 18.5], [2.385, 10.44, 12.776], [7.888, 8.154, 14.703], [2.318, 4.804, 14.903], [6.684, 0.881, 16.29], [4.684, 3.962, 16.176], [6.403, 2.73, 9.711], [2.317, 8.047, 14.635], [0.177, 1.421, 16.456], [9.174, 3.267, 12.301], [8.964, 5.162, 17.066], [6.921, 0.839, 14.129], [4.586, 2.011, 17.167], [4.761, 6.169, 13.59]]}, "notes_on_the_results": {"known_limit": "Where our DFT code holds a lanthanide's 4f shell in the core, it uses pslibrary's PAW files with an added f projector. That projector was set by agreement with VASP, so a repeat in VASP isn't wholly independent. "}, "run_times": ["melt and quench of 2 cells with the learned potential PET-MAD, 64 runs (160 atoms): 2,082 to 7,195 s each on 4 vCPUs (AMD EPYC, Intel Xeon).", "r²SCAN relaxation in our DFT code, 128 runs (160 atoms): 103 to 866 s each on 16 vCPUs (AMD EPYC, Intel Xeon).", "HSE06 single point in our DFT code, 4 runs (160 atoms): 633 to 886 s each on 16 vCPUs (AMD EPYC, Intel Xeon)."]}